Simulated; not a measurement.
{"formula": "La2PdZn7", "space_group": "P-4m2", "property": "orbital make-up of the electronic states", "method": {"name": "r²SCAN, with Löwdin's projections of the states", "program": "our DFT code", "known_error": "In our tests on 61 crystals, our DFT code and VASP agreed within 0.05 eV on a centre and 1 point on a share nine times in ten, but another choice of orbitals often changes a share by 10 to 60% of itself, and typically moves a centre by 0.1 eV, or by 0.3 for an early metal's d and 0.7 for a metal's p."}, "notes": ["Our DFT code projects the states on free atoms' orbitals, made orthogonal by Löwdin's method, and our own script averages over energy, so counts and shares are approximate.", "A shell's centre is the mean energy of the middle 80% of its filled states, over all its element's atoms, and its marks are the means around their 10% and 90% points. Its count includes its share of the bonds, so a formally empty shell has one too.", "In our tests against measurement (in arXiv:1505.05245 and arXiv:2007.11150), r²SCAN put the d states of Zn and Cd 1.6 to 3.2 eV too high.", "Energies are from the Fermi level, and states are counted down to −12 eV, or −17 for La 5d and Zn 3d. A shell may have gaps between its marks, so its centre is a mean and needn't be a level. Weight in a distant band can pull a mark far out, and the centre too.", "Densities of states are of both spins, and are converged to about 5%, except beside narrow peaks and in dips. Those at the Fermi level are averaged over about 0.1 eV, so beside a steep edge they take in its tail.", "The d shell of La is wide enough to take in part of the neighbours' states, so its weight in the filled states and at the Fermi level can be too high.", "The f shell of La is empty in the free atom, so its count is mixed in from other states, and its weight in the filled states and at the Fermi level depends much on the projection."], "caution": "Some of these results are doubtful; see the notes after them.", "structure": {"cell": {"a": 4.395, "c": 10.011}, "sites": [["La", "2g", 0, 0.5, 0.2457], ["Pd", "1a", 0, 0, 0], ["Zn", "1b", 0.5, 0.5, 0], ["Zn", "1c", 0.5, 0.5, 0.5], ["Zn", "1d", 0, 0, 0.5], ["Zn", "2g", 0, 0.5, 0.6274], ["Zn", "2g", 0, 0.5, 0.8738]], "relaxed_in": "r²SCAN", "starting_structure": "a calculated one from the Alexandria database"}, "values": {"filled_shells": {"La 5d": {"electrons_per_atom": 2.7, "centre_eV": -1.97, "lower_mark_eV": -6.0, "upper_mark_eV": -0.2}, "La 4f": {"electrons_per_atom": 0.2, "centre_eV": -1.45, "lower_mark_eV": -4.9, "upper_mark_eV": -0.2}, "Pd 4d": {"electrons_per_atom": 9.5, "centre_eV": -3.14, "lower_mark_eV": -4.6, "upper_mark_eV": -2.0}, "Zn 3d": {"electrons_per_atom": 10.0, "centre_eV": -7.32, "lower_mark_eV": -7.8, "upper_mark_eV": -6.8}}, "states_at_the_fermi_level_per_eV_per_atom": 0.62, "mean_states_per_eV_per_atom_in_ranges_from_the_fermi_level": {"−1.5 to 0 eV": 0.52, "−0.3 to 0 eV": 0.64, "0 to 0.3 eV": 0.59, "0 to 1.5 eV": 0.46}, "shares_at_the_fermi_level_percent": {"La 5d": 49, "La 4f": 4, "Pd 4d": 3, "Zn 3d": 1, "the rest": 43}, "states_at_the_fermi_level_per_eV_per_atom_of_its_element": {"La 5d": 1.51, "La 4f": 0.12, "Pd 4d": 0.2, "Zn 3d": 0.011}}, "ground_state": {"method": "r²SCAN", "program": "our DFT code", "energy_above_hull_meV_per_atom": 31, "magnetic_order": "none"}, "notes_on_the_results": {"notes": ["Within 1.5 eV of the Fermi level the density of states, per eV and atom and averaged over about 0.1 eV, is highest (0.67) at −0.25 eV. It stays above half of that from −1.48 to +1.38 eV. Within 1.5 eV of the Fermi level it is lowest (0.31) at the lower end of that range.", "The rest of the states lies in shells that aren't named, such as most elements' outer s, or in no orbital, as between the atoms. At the Fermi level it is so large that the named shells are a poor description. Most metals' empty p shells aren't projected on, so their neighbours' counts and shares take in part of that weight."]}, "run_times": {"this_property": ["Our DFT code, r²SCAN single point with density of states (10 atoms, 256 k-points, 1,575-point k-mesh for the density of states): 18 s on 16 vCPUs (AMD EPYC)."]}}